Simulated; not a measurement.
{"formula": "Ba2SiO4", "space_group": "Pnma", "property": "shifts of the vibrations at Γ with pressure", "method": {"name": "harmonic modes at Γ, from force constants by perturbation theory in r²SCAN, in cells with 2% less and more volume, with the shape and atoms relaxed", "program": "The DFT code, with our own scripts for the modes and their slopes", "known_error": "In our tests on 14 insulators without moments, half of 62 measured slopes, all under 10 cm⁻¹ per GPa, were met within 0.4, and nine in ten within 1.1."}, "notes": ["A Grüneisen parameter is −d ln ν/d ln V, and a slope is that times the frequency over the bulk modulus, both at zero pressure and 0 K.", "Under 50 cm⁻¹ neither a Grüneisen parameter nor a slope counts as a value, since a small error in the forces can change them much.", "In our tests, two codes' Grüneisen parameters differed by up to 0.15 for lines above 170 cm⁻¹, and mostly by up to 0.4 for those from 90 to 150, and none under 90 was compared. For a line near 90 cm⁻¹ that pressure softens fast, they were −5.9 and −4.4.", "Polar modes are taken at their transverse frequencies.", "The remaining notes are on the crystal's structure and ground state.", "The gap in r²SCAN is typically 20 to 30% too narrow, by our tests."], "values": {"highest_mode_slope_cm-1_per_GPa": 5.6, "highest_mode_gruneisen_parameter": 0.47, "least_gruneisen_parameter_of_modes_from_50_cm-1": 0.21, "modes": [{"frequency_cm-1": 58, "symmetry": "Ag", "allowed_in": "Raman", "gruneisen_parameter": 2.3, "slope_cm-1_per_GPa": 1.7, "kinetic_energy_and_motion": "Ba 75%, O 22%"}, {"frequency_cm-1": 185, "symmetry": "Ag", "allowed_in": "Raman", "gruneisen_parameter": 1.87, "slope_cm-1_per_GPa": 4.4, "kinetic_energy_and_motion": "O 73%, Si 21%; shifts SiO₄ groups"}, {"frequency_cm-1": 204, "symmetry": "Ag", "allowed_in": "Raman", "gruneisen_parameter": 2.07, "slope_cm-1_per_GPa": 5.3, "kinetic_energy_and_motion": "O 72%, Si 20%; shifts SiO₄ groups"}, {"frequency_cm-1": 343, "symmetry": "Ag", "allowed_in": "Raman", "gruneisen_parameter": 0.54, "slope_cm-1_per_GPa": 2.3, "kinetic_energy_and_motion": "O 99%; bends SiO₄ groups"}, {"frequency_cm-1": 485, "symmetry": "Ag", "allowed_in": "Raman", "gruneisen_parameter": 0.21, "slope_cm-1_per_GPa": 1.3, "kinetic_energy_and_motion": "O 74%, Si 26%; bends SiO₄ groups"}, {"frequency_cm-1": 518, "symmetry": "Ag", "allowed_in": "Raman", "gruneisen_parameter": 0.31, "slope_cm-1_per_GPa": 2.0, "kinetic_energy_and_motion": "O 76%, Si 23%; bends SiO₄ groups"}, {"frequency_cm-1": 823, "symmetry": "Ag", "allowed_in": "Raman", "gruneisen_parameter": 0.51, "slope_cm-1_per_GPa": 5.3, "kinetic_energy_and_motion": "O 94%; stretches Si–O"}, {"frequency_cm-1": 861, "symmetry": "Ag", "allowed_in": "Raman", "gruneisen_parameter": 0.63, "slope_cm-1_per_GPa": 6.9, "kinetic_energy_and_motion": "O 60%, Si 40%; stretches Si–O antisymmetrically"}, {"frequency_cm-1": 914, "symmetry": "Ag", "allowed_in": "Raman", "gruneisen_parameter": 0.46, "slope_cm-1_per_GPa": 5.3, "kinetic_energy_and_motion": "O 54%, Si 46%; stretches Si–O antisymmetrically"}, {"frequency_cm-1": 933, "symmetry": "B2g", "allowed_in": "Raman", "gruneisen_parameter": 0.47, "slope_cm-1_per_GPa": 5.6, "kinetic_energy_and_motion": "O 54%, Si 46%; stretches Si–O antisymmetrically"}], "other_modes_as_cm-1_and_gruneisen_parameter": [[58, 3.0], [64, 4.8], [65, 3.4], [70, 3.2], [73, 2.6], [81, 2.1], [82, 2.2], [84, 2.4], [85, 3.4], [87, 2.9], [90, 2.3], [97, 1.4], [98, 2.6], [99, 1.5], [100, 2.7], [108, 0.7], [111, 2.0], [112, 2.1], [118, 2.5], [127, 1.4], [130, 3.1], [132, 1.5], [146, 1.6]], "bulk_modulus_GPa": 79, "percent_change_of_axes_for_1_percent_of_volume": {"a": 0.22, "b": 0.36, "c": 0.42}}, "structure": {"cell": {"a": 7.521, "b": 5.802, "c": 10.257}, "sites": [["Ba", "4c", 0.0086, 0.25, 0.1943], ["Ba", "4c", 0.3389, 0.25, 0.9155], ["Si", "4c", 0.272, 0.25, 0.5794], ["O", "4c", 0.194, 0.25, 0.4291], ["O", "4c", 0.4886, 0.25, 0.584], ["O", "8d", 0.1929, 0.0189, 0.6499]], "relaxed_in": "r²SCAN", "starting_structure": "a calculated one from the Materials Project"}, "ground_state": {"method": "r²SCAN", "program": "dft", "energy_above_hull_meV_per_atom": 0, "magnetic_order": "none"}, "notes_on_the_results": {"notes": ["47 more frequencies, from 146 to 930 cm⁻¹, aren't listed.", "A separate calculation of its harmonic spectrum, by frozen waves, found no imaginary mode at its own wavevectors."]}, "run_times": {"this_property": ["r²SCAN relaxation in a fixed cell, 6 runs (28 atoms, 90 k-points): from 29 s (4 steps) to 2.1 min (7 steps) on 16 vCPUs (AMD EPYC), summing to 6.5 min.", "r²SCAN DFPT Γ-point phonons with their ground state, 3 runs (28 atoms, 24 k-points): 8.7 to 11 min each on 16 vCPUs (AMD EPYC), summing to 29 min.", "Together these used 9.5 vCPU-hours."]}}